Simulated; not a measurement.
{"formula": "Ni8ZnP2", "space_group": "P-1", "property": "Bader charges", "method": {"name": "r²SCAN, with Bader's analysis of the density", "program": "our DFT code", "known_error": "In our tests on over 100 crystals, our DFT code's and VASP's mean charges of an element differed by 0.01 e in the median, and by about 0.3 e at most, in perchlorates, where our DFT code's match a calculation with all the electrons."}, "notes": ["Sites are numbered by element in the order of the structure's list, and are given only where an element's atoms differ by 0.05 e or more.", "A Bader charge is not an oxidation state: in a salt it's usually smaller, and in an alloy it also counts how the atoms share the space.", "Our own script averages the atoms' charges, and gives any maximum of the density on a bond between two like atoms of a non-metal or metalloid to those atoms.", "Electrons between the atoms, as in an electride, count as an atom's unless the density has a maximum there."], "values": {"mean_charges_e": {"Ni": 0.04, "Zn": 0.31, "P": -0.31}, "charges_of_unlike_sites_e": {"Ni1": 0.08, "Ni2": 0.03, "Ni3": -0.01, "Ni4": 0.05}, "mean_basin_volumes_Å3": {"Ni": 10.6, "Zn": 11.2, "P": 12.2}}, "structure": {"cell": {"a": 4.312, "b": 4.938, "c": 6.376, "alpha": 109.48, "beta": 103.32, "gamma": 99.4}, "sites": [["Ni", "2i", 0.1451, 0.8914, 0.3582], ["Ni", "2i", 0.2031, 0.4192, 0.3809], ["Ni", "2i", 0.25, 0.5798, 0.9713], ["Ni", "2i", 0.3894, 0.8969, 0.7637], ["Zn", "1a", 0, 0, 0], ["P", "2i", 0.3939, 0.3059, 0.682]], "relaxed_in": "r²SCAN", "starting_structure": "a calculated one from the Alexandria database"}, "ground_state": {"method": "r²SCAN", "program": "our DFT code", "energy_above_hull_meV_per_atom": 53, "magnetic_order": "none"}, "run_times": {"this_property": ["Our DFT code, r²SCAN single point with Bader charges (11 atoms, 784 k-points): 74 s on 16 vCPUs (Intel Xeon)."]}}